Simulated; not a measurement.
{"formula": "MgAuZn2", "space_group": "Cmcm", "property": "Mössbauer parameters", "of": {"nucleus": "197Au"}, "method": {"name": "r²SCAN", "program": "dft", "known_error": "Those of linear gold(I) were 11 to 38% too small, and those of square-planar gold(III) up to 1.9 mm/s off, most of all where the measured one is near zero."}, "notes": ["Spin–orbit coupling is left out, which can move the gradients at and beside Au. In our tests it moved some heavy elements' by next to nothing, and Bi's in Bi₂Se₃ by over half.", "The line was fitted to shifts from −1.47 to +2.45 mm/s, so one outside that range may be further off."], "values": {"sites": {"Au": {"isomer_shift_mm_per_s": null, "quadrupole_splitting_mm_per_s": -0.77, "Vzz_1e21_V_per_m2": -6.77, "asymmetry": 0.69, "Vzz_axis": "along a"}}}, "structure": {"cell": {"a": 4.175, "b": 9.021, "c": 7.378}, "sites": [["Mg", "4c", 0, 0.0675, 0.25], ["Au", "4c", 0, 0.7687, 0.25], ["Zn", "8f", 0, 0.3683, 0.064]], "relaxed_in": "r²SCAN", "starting_structure": "a calculated one from the Alexandria database"}, "ground_state": {"method": "r²SCAN", "program": "dft", "energy_above_hull_meV_per_atom": 41, "magnetic_order": "none"}, "notes_on_the_results": {"notes": ["The parameters are for atoms at rest. Velocities are for the γ ray of 77.3 keV. The splitting has the sign of eQVzz, for the ground level's tabulated quadrupole moment Q of +547 mb (Stone, IAEA, INDC(NDS)-0833, 2021).", "At Au the isomer shift comes out as +4.94 mm/s.", "By Löwdin's projections in the DFT code, Au's d orbitals hold 9.80 electrons, and dxy + dx²−y² − (dxz + dyz)/2 − dz² is +0.01, with z along the axis of Vzz. These counts move charge from anions to cations, so they compare only between sites with like neighbours, and to about 0.03 electron. A positive imbalance makes Vzz more positive, but uneven p orbitals, which aren't counted, often outweigh it.", "The isomer shift is against a source in Pt, from the density at the nucleus by a straight line that is fitted to the measured shifts of 12 sites. It misses those by nearly a fifth of their range, so the shift isn't given as a value."]}, "run_times": {"this_property": ["r²SCAN single point with electric field gradients (8 atoms, 2,880 k-points): 80 s on 4 vCPUs (Intel Xeon).", "r²SCAN single point with electric field gradients on a coarser k-mesh as a check (8 atoms, 1,350 k-points): 76 s on 4 vCPUs (Intel Xeon).", "r²SCAN single point (8 atoms, 800 k-points): 46 s on 4 vCPUs (Intel Xeon).", "Together these used 13 vCPU-minutes."]}}